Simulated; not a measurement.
{"formula": "NaBr", "space_group": "Fm-3m", "property": "large polarons", "method": {"name": "r²SCAN+rVV10, by Fröhlich's model and Feynman's solution of it, from the band masses, the Born charges and the vibrations at Γ, with the response to a field in r²SCAN", "program": "dft", "known_error": "In our tests on six simple semiconductors and halides, the electrons' coupling lay within 20% of the value that follows from measurements in five (listed by Devreese, arXiv:cond-mat/0004497) and was half of it in CuCl (whose measured phonon we took from memory), and holes, edges of d or f bands and compounds of Pb, Bi or Po weren't tested."}, "notes": ["Spin–orbit coupling is left out. Where an edge is made of the levels of Br, other than s levels, it can change that carrier's mass severalfold, and the other values change with the mass.", "Masses are in electron masses, at the polar phonons' energy from each band edge, and α is the Fröhlich coupling. The model leaves out short-range forces, which can trap a carrier whatever its α.", "The remaining notes are on the crystal's structure and ground state.", "The gap of a halide in r²SCAN+rVV10 is typically 25 to 35% too narrow, by our tests."], "caution": "Some of these results are doubtful; see the notes after them.", "values": {"electron_frohlich_coupling": 2.42, "electron_polaron_binding_meV": 67, "electron_polaron_mass_m_e": 0.52, "hole_frohlich_coupling": 6.09, "hole_polaron_binding_meV": null, "hole_polaron_mass_m_e": null, "mean_longitudinal_polar_phonon_meV": 27}, "structure": {"cell": {"a": 5.897}, "sites": [["Na", "4a", 0, 0, 0], ["Br", "4b", 0.5, 0.5, 0.5]], "relaxed_in": "r²SCAN+rVV10", "starting_structure": "a measured one from the Crystallography Open Database"}, "ground_state": {"method": "r²SCAN+rVV10", "program": "dft", "energy_above_hull_meV_per_atom": 0, "magnetic_order": "none"}, "notes_on_the_results": {"notes": ["ε∞ is 2.75 and ε₀ is 5.69, and 1/ε∞ − 1/ε₀, as a mean over directions, is 0.188. The longitudinal polar modes that screen most lie at about 27 meV.", "Electrons, at Γ: the conductivity mass is 0.32, and α uses ⟨√m⟩² = 0.32. Summed over the polar modes, α is 2.42, and with a mean phonon of 27 meV the length √(ħ/2mω) is 21.0 Å. The polaron is bound by 66.6 meV, and its mass is 0.52.", "Holes, at Γ: the conductivity mass is 2.4, and α uses ⟨√m⟩² = 2.0, over 3 bands. Summed over the polar modes, α is 6.09, and with a mean phonon of 27 meV the length √(ħ/2mω) is 8.4 Å. The polaron is bound by 181 meV, and its mass is 22. The bands' mixing, which is left out, would make the polaron heavier. By direction and band, the masses run from about 0.41 to 6.6 or more, so one mass stands for them only roughly. The polaron's binding and mass count as no value, since so strongly coupled a carrier may well trap itself and hop, which a large polaron's model doesn't describe."]}, "run_times": {"this_property": ["r²SCAN+rVV10 finite-difference Γ-point phonons with their ground state (2 atoms, 6×6×6 k-mesh): 8 s on 4 vCPUs (Intel Xeon).", "r²SCAN DFPT permittivity and Born charges with their ground state (2 atoms, 6×6×6 k-mesh, further k-points of its own for the field's response): 6 s on 4 vCPUs (AMD EPYC).", "r²SCAN+rVV10 single point with band energies, 2 runs (2 atoms, 6×6×6 k-mesh): 3 s (bands at 49 k-points) and 3 s (bands at 4 k-points) on 4 vCPUs.", "Together these used 80 vCPU-seconds."]}}